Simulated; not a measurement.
{"material": "amorphous Al₀.₈Si₀.₂O₀.₃₆N₀.₈₃ on 4H-SiC", "family": "amorphous insulators on GaN and silicon carbide", "design": {"channel": "4H-SiC", "host": "Al", "guest": "Si", "share": 0.2, "nitrogen": 0.7}, "what": "one periodic stack of amorphous Al₀.₈Si₀.₂O₀.₃₆N₀.₈₃ and 4H-SiC(0001), with two interfaces", "formula": "Al48C120H24N56O24Si132", "method": "Quenched from the melt with the learned potential PET-MAD, and partly relaxed in r²SCAN with the channel's inner planes held. The barriers use this stack's line-up, HSE06 edges for the channel, and dielectric-dependent PBE0 edges for the vibrating glass. The channel is two mirrored halves, whose backs are capped with hydrogen and face each other across a gap.", "check_against_measurements": {"summary": "Barriers for holes were compared with 18 photoemission values from three groups, mostly of simple oxides on GaN. A change of insulator within one group's values was 0.63 eV off, against 1.03 eV for predicting no change, but among the metal oxides alone it was hardly better than predicting no change. Barriers for electrons failed the same check (1.6 eV off, no better than no change), and oxynitrides, the interface's own dipole and the other properties are unchecked.", "properties": {"barrier for holes": {"bar": "missed, with an error in a change of 0.63 eV, where 0.5 was allowed and predicting no change gives 1.03", "least_change_taken_as_resolved": "0.65 eV"}}, "failed": {"barrier for electrons": "an error in a change of 1.63 eV, against a bar of 0.50 and 1.60 for predicting no change"}}, "known_limit": "Against 12 measured cases on GaN and SiC, ten of this method's conduction edges were within about 0.8 eV, as often high as low. MgO's was about 3 eV too low, and that of an oxide of Al and Ti 1.5 eV too high. So a change in the barrier for electrons between insulators was no better than predicting none.", "caveats": ["By our own rule, a cell is partly crystallised if its cations' strongest Bragg peak is over half a perfect crystal's. Glassy ones have 0.15 to 0.4 of it, and some lie between.", "The hybrid's gaps of these glasses can miss those of real films by about 2 eV either way. Silica's is 9.9 eV against a measured 8.9 (Afanas'ev and Stesmans, 2000), and MgO's barriers on GaN are 2.3 eV for holes and 0.1 for electrons, against a measured 1.2 and 2.8 (Supardan and colleagues, 2019)."], "quench_ps": 13.8, "partly_crystallised": false, "strongest_bragg_peak_of_the_cations": 0.292, "barriers_ev": {"electrons": 0.505, "holes": 0.92}, "r2scan_gap_at_one_k_point_ev": 2.394, "largest_force_left_ev_angstrom": 0.038, "structure_from_learned_potential": {"lattice_angstrom": [[9.228, 5.328, 0.0], [-9.228, 5.328, 0.0], [0.0, 0.0, 45.127]], "sites_fractional": [["Si", 0.0039, 0.5082, 0.6087], ["Si", 0.1726, 0.8398, 0.6075], ["Si", 0.0052, 0.0102, 0.6055], ["Si", 0.1744, 0.3413, 0.6101], ["Si", 0.3411, 0.6775, 0.6088], ["Si", 0.3367, 0.1696, 0.6054], ["Si", 0.5066, 0.5098, 0.608], ["Si", 0.6706, 0.8413, 0.6076], ["Si", 0.5049, 0.0082, 0.6078], ["Si", 0.6681, 0.3449, 0.6082], ["Si", 0.8456, 0.6849, 0.6098], ["Si", 0.8358, 0.1764, 0.6068], ["C", 0.1718, 0.6728, 0.5945], ["C", 0.3375, 0.0039, 0.5927], ["C", 0.1734, 0.1767, 0.5933], ["C", 0.3375, 0.5087, 0.5948], ["C", 0.5029, 0.8405, 0.5935], ["C", 0.5017, 0.3391, 0.5933], ["C", 0.6744, 0.6753, 0.5939], ["C", 0.8368, 0.0088, 0.5926], ["C", 0.669, 0.176, 0.5936], ["C", 0.8376, 0.5102, 0.5949], ["C", 0.0085, 0.8435, 0.5928], ["C", 0.0066, 0.3414, 0.5943], ["Si", 0.1675, 0.6675, 0.552], ["Si", 0.3338, 0.0001, 0.5511], ["Si", 0.1677, 0.1689, 0.5514], ["Si", 0.3336, 0.5016, 0.5523], ["Si", 0.5002, 0.8342, 0.5517], ["Si", 0.5005, 0.3344, 0.5515], ["Si", 0.6685, 0.6681, 0.5521], ["Si", 0.8335, 0.0012, 0.5514], ["Si", 0.6669, 0.1682, 0.5517], ["Si", 0.8338, 0.5019, 0.5524], ["Si", 0.001, 0.8344, 0.5514], ["Si", 0.0015, 0.3348, 0.5521], ["C", 0.1667, 0.5, 0.5376], ["C", 0.3333, 0.8333, 0.5376], ["C", 0.1667, 1.0, 0.5376], ["C", 0.3333, 0.3333, 0.5376], ["C", 0.5, 0.6667, 0.5376], ["C", 0.5, 0.1667, 0.5376], ["C", 0.6667, 0.5, 0.5376], ["C", 0.8333, 0.8333, 0.5376], ["C", 0.6667, 1.0, 0.5376], ["C", 0.8333, 0.3333, 0.5376], ["C", 0.0, 0.6667, 0.5376], ["C", 0.0, 0.1667, 0.5376], ["Si", 0.1667, 0.5, 0.4957], ["Si", 0.3333, 0.8333, 0.4957], ["Si", 0.1667, 1.0, 0.4957], ["Si", 0.3333, 0.3333, 0.4957], ["Si", 0.5, 0.6667, 0.4957], ["Si", 0.5, 0.1667, 0.4957], ["Si", 0.6667, 0.5, 0.4957], ["Si", 0.8333, 0.8333, 0.4957], ["Si", 0.6667, 1.0, 0.4957], ["Si", 0.8333, 0.3333, 0.4957], ["Si", 0.0, 0.6667, 0.4957], ["Si", 0.0, 0.1667, 0.4957], ["C", 0.1667, 0.6667, 0.4817], ["C", 0.3333, 0.0, 0.4817], ["C", 0.1667, 0.1667, 0.4817], ["C", 0.3333, 0.5, 0.4817], ["C", 0.5, 0.8333, 0.4817], ["C", 0.5, 0.3333, 0.4817], ["C", 0.6667, 0.6667, 0.4817], ["C", 0.8333, 0.0, 0.4817], ["C", 0.6667, 0.1667, 0.4817], ["C", 0.8333, 0.5, 0.4817], ["C", 0.0, 0.8333, 0.4817], ["C", 0.0, 0.3333, 0.4817], ["Si", 0.1667, 0.6667, 0.4399], ["Si", 0.3333, 0.0, 0.4399], ["Si", 0.1667, 0.1667, 0.4399], ["Si", 0.3333, 0.5, 0.4399], ["Si", 0.5, 0.8333, 0.4399], ["Si", 0.5, 0.3333, 0.4399], ["Si", 0.6667, 0.6667, 0.4399], ["Si", 0.8333, 0.0, 0.4399], ["Si", 0.6667, 0.1667, 0.4399], ["Si", 0.8333, 0.5, 0.4399], ["Si", 0.0, 0.8333, 0.4399], ["Si", 0.0, 0.3333, 0.4399], ["C", 1.0, 0.5, 0.4261], ["C", 0.1667, 0.8333, 0.4261], ["C", 0.0, 0.0, 0.4261], ["C", 0.1667, 0.3333, 0.4261], ["C", 0.3333, 0.6667, 0.4261], ["C", 0.3333, 0.1667, 0.4261], ["C", 0.5, 0.5, 0.4261], ["C", 0.6667, 0.8333, 0.4261], ["C", 0.5, 1.0, 0.4261], ["C", 0.6667, 0.3333, 0.4261], ["C", 0.8333, 0.6667, 0.4261], ["C", 0.8333, 0.1667, 0.4261], ["Si", 1.0, 0.5, 0.3841], ["Si", 0.1667, 0.8333, 0.3841], ["Si", 0.0, 0.0, 0.3841], ["Si", 0.1667, 0.3333, 0.3841], ["Si", 0.3333, 0.6667, 0.3841], ["Si", 0.3333, 0.1667, 0.3841], ["Si", 0.5, 0.5, 0.3841], ["Si", 0.6667, 0.8333, 0.3841], ["Si", 0.5, 1.0, 0.3841], ["Si", 0.6667, 0.3333, 0.3841], ["Si", 0.8333, 0.6667, 0.3841], ["Si", 0.8333, 0.1667, 0.3841], ["C", 0.1667, 0.6667, 0.3701], ["C", 0.3333, 0.0, 0.3701], ["C", 0.1667, 0.1667, 0.3701], ["C", 0.3333, 0.5, 0.3701], ["C", 0.5, 0.8333, 0.3701], ["C", 0.5, 0.3333, 0.3701], ["C", 0.6667, 0.6667, 0.3701], ["C", 0.8333, 0.0, 0.3701], ["C", 0.6667, 0.1667, 0.3701], ["C", 0.8333, 0.5, 0.3701], ["C", 0.0, 0.8333, 0.3701], ["C", 0.0, 0.3333, 0.3701], ["H", 0.1667, 0.6667, 0.3464], ["H", 0.3333, 0.0, 0.3464], ["H", 0.1667, 0.1667, 0.3464], ["H", 0.3333, 0.5, 0.3464], ["H", 0.5, 0.8333, 0.3464], ["H", 0.5, 0.3333, 0.3464], ["H", 0.6667, 0.6667, 0.3464], ["H", 0.8333, 0.0, 0.3464], ["H", 0.6667, 0.1667, 0.3464], ["H", 0.8333, 0.5, 0.3464], ["H", 0.0, 0.8333, 0.3464], ["H", 0.0, 0.3333, 0.3464], ["Si", 0.9903, 0.4897, 0.9982], ["Si", 0.1599, 0.8282, 0.9991], ["Si", 0.9968, 0.9998, 0.9997], ["Si", 0.1596, 0.3272, 0.0015], ["Si", 0.3288, 0.6591, 0.0003], ["Si", 0.3302, 0.1683, 0.9996], ["Si", 0.4982, 0.501, 0.0006], ["Si", 0.6669, 0.8319, 0.0009], ["Si", 0.4932, 0.0019, 0.9962], ["Si", 0.6655, 0.3362, 0.0003], ["Si", 0.8307, 0.6656, 0.9996], ["Si", 0.8196, 0.1554, 0.001], ["C", 0.161, 0.6602, 0.0127], ["C", 0.3281, 0.9974, 0.0125], ["C", 0.164, 0.1646, 0.0146], ["C", 0.329, 0.4954, 0.0144], ["C", 0.4961, 0.8329, 0.0116], ["C", 0.498, 0.3332, 0.0141], ["C", 0.6651, 0.6652, 0.0146], ["C", 0.8298, 0.997, 0.0152], ["C", 0.6584, 0.1647, 0.0134], ["C", 0.8323, 0.4999, 0.0136], ["C", 0.9965, 0.8313, 0.0136], ["C", 0.9913, 0.3263, 0.0138], ["Si", 0.1653, 0.6654, 0.0553], ["Si", 0.3328, 0.9996, 0.055], ["Si", 0.1664, 0.1661, 0.0561], ["Si", 0.3327, 0.4992, 0.0562], ["Si", 0.4992, 0.834, 0.055], ["Si", 0.4996, 0.3331, 0.0558], ["Si", 0.6668, 0.6665, 0.0561], ["Si", 0.8331, 0.9996, 0.0563], ["Si", 0.6645, 0.1659, 0.0555], ["Si", 0.8336, 0.5002, 0.0557], ["Si", 0.9995, 0.8331, 0.0555], ["Si", 0.9983, 0.3323, 0.0558], ["C", 0.1667, 0.5, 0.0696], ["C", 0.3333, 0.8333, 0.0696], ["C", 0.1667, 1.0, 0.0696], ["C", 0.3333, 0.3333, 0.0696], ["C", 0.5, 0.6667, 0.0696], ["C", 0.5, 0.1667, 0.0696], ["C", 0.6667, 0.5, 0.0696], ["C", 0.8333, 0.8333, 0.0696], ["C", 0.6667, 1.0, 0.0696], ["C", 0.8333, 0.3333, 0.0696], ["C", 0.0, 0.6667, 0.0696], ["C", 0.0, 0.1667, 0.0696], ["Si", 0.1667, 0.5, 0.1116], ["Si", 0.3333, 0.8333, 0.1116], ["Si", 0.1667, 1.0, 0.1116], ["Si", 0.3333, 0.3333, 0.1116], ["Si", 0.5, 0.6667, 0.1116], ["Si", 0.5, 0.1667, 0.1116], ["Si", 0.6667, 0.5, 0.1116], ["Si", 0.8333, 0.8333, 0.1116], ["Si", 0.6667, 1.0, 0.1116], ["Si", 0.8333, 0.3333, 0.1116], ["Si", 0.0, 0.6667, 0.1116], ["Si", 0.0, 0.1667, 0.1116], ["C", 0.1667, 0.6667, 0.1256], ["C", 0.3333, 0.0, 0.1256], ["C", 0.1667, 0.1667, 0.1256], ["C", 0.3333, 0.5, 0.1256], ["C", 0.5, 0.8333, 0.1256], ["C", 0.5, 0.3333, 0.1256], ["C", 0.6667, 0.6667, 0.1256], ["C", 0.8333, 0.0, 0.1256], ["C", 0.6667, 0.1667, 0.1256], ["C", 0.8333, 0.5, 0.1256], ["C", 0.0, 0.8333, 0.1256], ["C", 0.0, 0.3333, 0.1256], ["Si", 0.1667, 0.6667, 0.1674], ["Si", 0.3333, 0.0, 0.1674], ["Si", 0.1667, 0.1667, 0.1674], ["Si", 0.3333, 0.5, 0.1674], ["Si", 0.5, 0.8333, 0.1674], ["Si", 0.5, 0.3333, 0.1674], ["Si", 0.6667, 0.6667, 0.1674], ["Si", 0.8333, 0.0, 0.1674], ["Si", 0.6667, 0.1667, 0.1674], ["Si", 0.8333, 0.5, 0.1674], ["Si", 0.0, 0.8333, 0.1674], ["Si", 0.0, 0.3333, 0.1674], ["C", 1.0, 0.5, 0.1812], ["C", 0.1667, 0.8333, 0.1812], ["C", 0.0, 0.0, 0.1812], ["C", 0.1667, 0.3333, 0.1812], ["C", 0.3333, 0.6667, 0.1812], ["C", 0.3333, 0.1667, 0.1812], ["C", 0.5, 0.5, 0.1812], ["C", 0.6667, 0.8333, 0.1812], ["C", 0.5, 1.0, 0.1812], ["C", 0.6667, 0.3333, 0.1812], ["C", 0.8333, 0.6667, 0.1812], ["C", 0.8333, 0.1667, 0.1812], ["Si", 1.0, 0.5, 0.2232], ["Si", 0.1667, 0.8333, 0.2232], ["Si", 0.0, 0.0, 0.2232], ["Si", 0.1667, 0.3333, 0.2232], ["Si", 0.3333, 0.6667, 0.2232], ["Si", 0.3333, 0.1667, 0.2232], ["Si", 0.5, 0.5, 0.2232], ["Si", 0.6667, 0.8333, 0.2232], ["Si", 0.5, 1.0, 0.2232], ["Si", 0.6667, 0.3333, 0.2232], ["Si", 0.8333, 0.6667, 0.2232], ["Si", 0.8333, 0.1667, 0.2232], ["C", 0.1667, 0.6667, 0.2372], ["C", 0.3333, 0.0, 0.2372], ["C", 0.1667, 0.1667, 0.2372], ["C", 0.3333, 0.5, 0.2372], ["C", 0.5, 0.8333, 0.2372], ["C", 0.5, 0.3333, 0.2372], ["C", 0.6667, 0.6667, 0.2372], ["C", 0.8333, 0.0, 0.2372], ["C", 0.6667, 0.1667, 0.2372], ["C", 0.8333, 0.5, 0.2372], ["C", 0.0, 0.8333, 0.2372], ["C", 0.0, 0.3333, 0.2372], ["H", 0.1667, 0.6667, 0.2609], ["H", 0.3333, 0.0, 0.2609], ["H", 0.1667, 0.1667, 0.2609], ["H", 0.3333, 0.5, 0.2609], ["H", 0.5, 0.8333, 0.2609], ["H", 0.5, 0.3333, 0.2609], ["H", 0.6667, 0.6667, 0.2609], ["H", 0.8333, 0.0, 0.2609], ["H", 0.6667, 0.1667, 0.2609], ["H", 0.8333, 0.5, 0.2609], ["H", 0.0, 0.8333, 0.2609], ["H", 0.0, 0.3333, 0.2609], ["O", 0.2503, 0.8238, 0.8016], ["Al", 0.2567, 0.5196, 0.7825], ["Si", 0.091, 0.5808, 0.8895], ["N", 0.3331, 0.1804, 0.9611], ["Al", 0.8348, 0.9837, 0.9392], ["Al", 0.9526, 0.6952, 0.8631], ["Al", 0.3954, 0.692, 0.7204], ["N", 0.5559, 0.4687, 0.7427], ["N", 0.8135, 0.1236, 0.8513], ["Al", 0.1594, 0.6511, 0.671], ["N", 0.9858, 0.4747, 0.9588], ["Al", 0.3006, 0.0029, 0.9434], ["N", 0.8687, 0.4877, 0.7494], ["O", 0.0766, 0.1721, 0.8071], ["N", 0.8124, 0.0295, 0.6966], ["N", 0.6615, 0.3513, 0.6472], ["Al", 0.4179, 0.1666, 0.7791], ["Al", 0.7892, 0.7362, 0.8171], ["O", 0.8275, 0.67, 0.9625], ["Al", 0.6482, 0.9384, 0.8376], ["Al", 0.8147, 0.1465, 0.892], ["Al", 0.3652, 0.5248, 0.9375], ["O", 0.3085, 0.6313, 0.9635], ["N", 0.5041, 0.5071, 0.645], ["Si", 0.5111, 0.4614, 0.7802], ["Al", 0.4449, 0.1207, 0.8421], ["Al", 0.0028, 0.3415, 0.6614], ["Al", 0.6653, 0.6384, 0.7179], ["N", 0.7034, 0.5092, 0.6934], ["N", 0.9988, 0.0063, 0.9622], ["N", 0.507, 0.7628, 0.8566], ["N", 0.4894, 0.0205, 0.957], ["Al", 0.1248, 0.2971, 0.8892], ["Al", 0.1128, 0.4158, 0.7233], ["Al", 0.7958, 0.4462, 0.9269], ["N", 0.9449, 0.5933, 0.9018], ["N", 0.5241, 0.8893, 0.7105], ["O", 0.3253, 0.1614, 0.7451], ["N", 0.3013, 0.1004, 0.813], ["Al", 0.8658, 0.5554, 0.6683], ["N", 0.5951, 0.4065, 0.9108], ["N", 0.3206, 0.3813, 0.7842], ["Si", 0.3076, 0.8388, 0.7664], ["N", 0.1743, 0.3366, 0.65], ["Al", 0.7958, 0.2703, 0.833], ["O", 0.3702, 0.0192, 0.6969], ["O", 0.0359, 0.0292, 0.7495], ["Al", 0.9951, 0.6672, 0.7327], ["Al", 0.6649, 0.1882, 0.6615], ["Al", 0.1749, 0.9952, 0.7283], ["O", 0.1266, 0.1706, 0.8624], ["Si", 0.8986, 0.8625, 0.7575], ["Si", 0.1102, 0.5145, 0.8398], ["N", 0.5044, 0.5109, 0.9625], ["Si", 0.8157, 0.1829, 0.7125], ["Al", 0.1833, 0.0348, 0.878], ["Al", 0.9603, 0.0633, 0.8378], ["N", 0.8321, 0.1828, 0.6455], ["Al", 0.624, 0.4278, 0.8329], ["N", 0.6547, 0.1986, 0.7055], ["Al", 0.1252, 0.9089, 0.8123], ["O", 0.8265, 0.8208, 0.9207], ["N", 0.7668, 0.0959, 0.746], ["N", 0.5579, 0.3452, 0.7949], ["O", 0.0192, 0.6552, 0.6937], ["Al", 0.9954, 0.8494, 0.939], ["O", 0.2228, 0.6375, 0.9136], ["N", 0.1555, 0.8191, 0.9602], ["N", 0.079, 0.3955, 0.7652], ["Si", 0.3414, 0.0057, 0.6605], ["O", 0.3213, 0.1399, 0.6431], ["N", 0.7845, 0.6011, 0.8417], ["Al", 0.122, 0.2336, 0.7671], ["N", 0.1547, 0.9967, 0.9175], ["N", 0.2727, 0.5778, 0.8218], ["O", 0.9627, 0.434, 0.8191], ["N", 0.1216, 0.9971, 0.6899], ["N", 0.9429, 0.8257, 0.7908], ["N", 0.9769, 0.1832, 0.9156], ["O", 0.1429, 0.3157, 0.9646], ["N", 0.6745, 0.8584, 0.6443], ["O", 0.4694, 0.9688, 0.8407], ["Al", 0.8374, 0.0121, 0.6579], ["N", 0.373, 0.7071, 0.7622], ["N", 0.1746, 0.8277, 0.7442], ["Al", 0.9746, 0.2956, 0.9478], ["O", 0.521, 0.6603, 0.918], ["O", 0.7599, 0.2372, 0.7943], ["N", 0.6415, 0.2758, 0.8494], ["N", 0.8023, 0.1377, 0.9628], ["N", 0.1847, 0.8505, 0.648], ["N", 0.4291, 0.4122, 0.8475], ["N", 0.7288, 0.2421, 0.9138], ["Al", 0.3578, 0.4896, 0.6726], ["Si", 0.5044, 0.0383, 0.7184], ["Al", 0.3735, 0.3291, 0.7264], ["N", 0.0086, 0.51, 0.6472], ["N", 0.2864, 0.3533, 0.9136], ["Al", 0.9148, 0.3968, 0.7775], ["N", 0.5785, 0.6296, 0.8005], ["O", 0.6851, 0.8325, 0.9648], ["O", 0.6664, 0.3563, 0.9637], ["Al", 0.2731, 0.2636, 0.8209], ["N", 0.4661, 0.0241, 0.759], ["Si", 0.0317, 0.8785, 0.6612], ["Al", 0.4233, 0.3543, 0.8868], ["N", 0.3872, 0.3251, 0.6866], ["O", 0.35, 0.6903, 0.647], ["N", 0.9557, 0.3325, 0.7004], ["Si", 0.5592, 0.4164, 0.6679], ["Si", 0.704, 0.9393, 0.725], ["Si", 0.6529, 0.091, 0.9386], ["N", 0.8877, 0.7142, 0.6474], ["Al", 0.6512, 0.0765, 0.7759], ["Al", 0.1622, 0.1644, 0.9393], ["Al", 0.1553, 0.6498, 0.9482], ["Al", 0.5669, 0.7662, 0.7774], ["Al", 0.5043, 0.348, 0.9473], ["O", 0.7945, 0.8937, 0.8327], ["N", 0.0605, 0.8941, 0.8513], ["O", 0.8805, 0.7486, 0.7301], ["Al", 0.5936, 0.2555, 0.8891], ["N", 0.4985, 0.023, 0.6465], ["N", 0.1381, 0.677, 0.8559], ["N", 0.0728, 0.4226, 0.8729], ["O", 0.1969, 0.3059, 0.7286], ["N", 0.0085, 0.0149, 0.6436], ["Al", 0.1973, 0.1765, 0.6678], ["N", 0.7094, 0.8141, 0.7481], ["Al", 0.7023, 0.411, 0.7279], ["N", 0.3898, 0.1558, 0.8794], ["N", 0.675, 0.9768, 0.9133], ["N", 0.5155, 0.6485, 0.6976], ["Al", 0.6719, 0.6814, 0.9426], ["Al", 0.4514, 0.5893, 0.8357], ["Al", 0.5613, 0.8034, 0.8949], ["O", 0.611, 0.9245, 0.798], ["Al", 0.3283, 0.781, 0.8365], ["Al", 0.5301, 0.7912, 0.67], ["N", 0.2349, 0.5708, 0.6987]]}, "structure_after_r2scan": {"lattice_angstrom": [[9.228, 5.328, 0.0], [-9.228, 5.328, 0.0], [0.0, 0.0, 45.127]], "sites_fractional": [["Si", 0.0029, 0.5032, 0.6085], ["Si", 0.1719, 0.8358, 0.607], ["Si", 0.0037, 0.0057, 0.6054], ["Si", 0.1737, 0.3369, 0.6099], ["Si", 0.34, 0.6735, 0.6086], ["Si", 0.3353, 0.1654, 0.6052], ["Si", 0.5056, 0.5054, 0.608], ["Si", 0.6686, 0.8366, 0.6073], ["Si", 0.5035, 0.005, 0.6075], ["Si", 0.6677, 0.3412, 0.6079], ["Si", 0.8443, 0.6803, 0.6096], ["Si", 0.8346, 0.1719, 0.6066], ["C", 0.1707, 0.6689, 0.5945], ["C", 0.3365, 0.0008, 0.5925], ["C", 0.1721, 0.1726, 0.5933], ["C", 0.3368, 0.5053, 0.5949], ["C", 0.5018, 0.8374, 0.5935], ["C", 0.5007, 0.3353, 0.5933], ["C", 0.6729, 0.6712, 0.5939], ["C", 0.8357, 0.0048, 0.5927], ["C", 0.6687, 0.1728, 0.5935], ["C", 0.8371, 0.5067, 0.5948], ["C", 0.0075, 0.8399, 0.5928], ["C", 0.0056, 0.3373, 0.5943], ["Si", 0.1674, 0.6668, 0.5519], ["Si", 0.3336, 0.9995, 0.551], ["Si", 0.1676, 0.1683, 0.5514], ["Si", 0.3335, 0.5009, 0.5523], ["Si", 0.4999, 0.8336, 0.5517], ["Si", 0.5003, 0.3337, 0.5515], ["Si", 0.6682, 0.6673, 0.5521], ["Si", 0.8334, 0.0006, 0.5513], ["Si", 0.6668, 0.1677, 0.5516], ["Si", 0.8337, 0.5013, 0.5523], ["Si", 0.001, 0.8339, 0.5513], ["Si", 0.0014, 0.334, 0.552], ["C", 0.1667, 0.5, 0.5376], ["C", 0.3333, 0.8333, 0.5376], ["C", 0.1667, 1.0, 0.5376], ["C", 0.3333, 0.3333, 0.5376], ["C", 0.5, 0.6667, 0.5376], ["C", 0.5, 0.1667, 0.5376], ["C", 0.6667, 0.5, 0.5376], ["C", 0.8333, 0.8333, 0.5376], ["C", 0.6667, 1.0, 0.5376], ["C", 0.8333, 0.3333, 0.5376], ["C", 0.0, 0.6667, 0.5376], ["C", 0.0, 0.1667, 0.5376], ["Si", 0.1667, 0.5, 0.4957], ["Si", 0.3333, 0.8333, 0.4957], ["Si", 0.1667, 1.0, 0.4957], ["Si", 0.3333, 0.3333, 0.4957], ["Si", 0.5, 0.6667, 0.4957], ["Si", 0.5, 0.1667, 0.4957], ["Si", 0.6667, 0.5, 0.4957], ["Si", 0.8333, 0.8333, 0.4957], ["Si", 0.6667, 1.0, 0.4957], ["Si", 0.8333, 0.3333, 0.4957], ["Si", 0.0, 0.6667, 0.4957], ["Si", 0.0, 0.1667, 0.4957], ["C", 0.1667, 0.6667, 0.4817], ["C", 0.3333, 0.0, 0.4817], ["C", 0.1667, 0.1667, 0.4817], ["C", 0.3333, 0.5, 0.4817], ["C", 0.5, 0.8333, 0.4817], ["C", 0.5, 0.3333, 0.4817], ["C", 0.6667, 0.6667, 0.4817], ["C", 0.8333, 0.0, 0.4817], ["C", 0.6667, 0.1667, 0.4817], ["C", 0.8333, 0.5, 0.4817], ["C", 0.0, 0.8333, 0.4817], ["C", 0.0, 0.3333, 0.4817], ["Si", 0.1667, 0.6667, 0.4399], ["Si", 0.3333, 0.0, 0.4399], ["Si", 0.1667, 0.1667, 0.4399], ["Si", 0.3333, 0.5, 0.4399], ["Si", 0.5, 0.8333, 0.4399], ["Si", 0.5, 0.3333, 0.4399], ["Si", 0.6667, 0.6667, 0.4399], ["Si", 0.8333, 0.0, 0.4399], ["Si", 0.6667, 0.1667, 0.4399], ["Si", 0.8333, 0.5, 0.4399], ["Si", 0.0, 0.8333, 0.4399], ["Si", 0.0, 0.3333, 0.4399], ["C", 1.0, 0.5, 0.4261], ["C", 0.1667, 0.8333, 0.4261], ["C", 0.0, 0.0, 0.4261], ["C", 0.1667, 0.3333, 0.4261], ["C", 0.3333, 0.6667, 0.4261], ["C", 0.3333, 0.1667, 0.4261], ["C", 0.5, 0.5, 0.4261], ["C", 0.6667, 0.8333, 0.4261], ["C", 0.5, 1.0, 0.4261], ["C", 0.6667, 0.3333, 0.4261], ["C", 0.8333, 0.6667, 0.4261], ["C", 0.8333, 0.1667, 0.4261], ["Si", 1.0, 0.5, 0.3841], ["Si", 0.1667, 0.8333, 0.3841], ["Si", 0.0, 0.0, 0.3841], ["Si", 0.1667, 0.3333, 0.3841], ["Si", 0.3333, 0.6667, 0.3841], ["Si", 0.3333, 0.1667, 0.3841], ["Si", 0.5, 0.5, 0.3841], ["Si", 0.6667, 0.8333, 0.3841], ["Si", 0.5, 1.0, 0.3841], ["Si", 0.6667, 0.3333, 0.3841], ["Si", 0.8333, 0.6667, 0.3841], ["Si", 0.8333, 0.1667, 0.3841], ["C", 0.1667, 0.6667, 0.3701], ["C", 0.3333, 0.0, 0.3701], ["C", 0.1667, 0.1667, 0.3701], ["C", 0.3333, 0.5, 0.3701], ["C", 0.5, 0.8333, 0.3701], ["C", 0.5, 0.3333, 0.3701], ["C", 0.6667, 0.6667, 0.3701], ["C", 0.8333, 0.0, 0.3701], ["C", 0.6667, 0.1667, 0.3701], ["C", 0.8333, 0.5, 0.3701], ["C", 0.0, 0.8333, 0.3701], ["C", 0.0, 0.3333, 0.3701], ["H", 0.1667, 0.6667, 0.3464], ["H", 0.3333, 0.0, 0.3464], ["H", 0.1667, 0.1667, 0.3464], ["H", 0.3333, 0.5, 0.3464], ["H", 0.5, 0.8333, 0.3464], ["H", 0.5, 0.3333, 0.3464], ["H", 0.6667, 0.6667, 0.3464], ["H", 0.8333, 0.0, 0.3464], ["H", 0.6667, 0.1667, 0.3464], ["H", 0.8333, 0.5, 0.3464], ["H", 0.0, 0.8333, 0.3464], ["H", 0.0, 0.3333, 0.3464], ["Si", 0.9897, 0.4869, 0.998], ["Si", 0.1594, 0.8256, 0.9991], ["Si", 0.9962, 0.9976, 0.9998], ["Si", 0.1592, 0.3249, 0.0014], ["Si", 0.3285, 0.6568, 0.0001], ["Si", 0.3298, 0.166, 0.9995], ["Si", 0.4979, 0.4986, 0.0005], ["Si", 0.6659, 0.8296, 0.001], ["Si", 0.4929, 0.9995, 0.9963], ["Si", 0.6654, 0.3342, 0.0001], ["Si", 0.8303, 0.664, 0.9998], ["Si", 0.8189, 0.1526, 0.0009], ["C", 0.1608, 0.6583, 0.0126], ["C", 0.3276, 0.9955, 0.0124], ["C", 0.1637, 0.1629, 0.0145], ["C", 0.3285, 0.4933, 0.0142], ["C", 0.4956, 0.8306, 0.0116], ["C", 0.4978, 0.3311, 0.014], ["C", 0.6642, 0.6631, 0.0146], ["C", 0.8292, 0.9948, 0.0152], ["C", 0.6586, 0.1633, 0.0133], ["C", 0.8318, 0.4981, 0.0134], ["C", 0.9963, 0.8296, 0.0137], ["C", 0.9911, 0.3241, 0.0136], ["Si", 0.1651, 0.6648, 0.0552], ["Si", 0.3326, 0.9992, 0.055], ["Si", 0.1663, 0.1658, 0.056], ["Si", 0.3326, 0.4987, 0.056], ["Si", 0.499, 0.8334, 0.0549], ["Si", 0.4996, 0.3328, 0.0557], ["Si", 0.6667, 0.6661, 0.056], ["Si", 0.833, 0.9991, 0.0562], ["Si", 0.6645, 0.1657, 0.0554], ["Si", 0.8336, 0.4999, 0.0555], ["Si", 0.9994, 0.8328, 0.0555], ["Si", 0.9981, 0.3317, 0.0557], ["C", 0.1667, 0.5, 0.0696], ["C", 0.3333, 0.8333, 0.0696], ["C", 0.1667, 1.0, 0.0696], ["C", 0.3333, 0.3333, 0.0696], ["C", 0.5, 0.6667, 0.0696], ["C", 0.5, 0.1667, 0.0696], ["C", 0.6667, 0.5, 0.0696], ["C", 0.8333, 0.8333, 0.0696], ["C", 0.6667, 1.0, 0.0696], ["C", 0.8333, 0.3333, 0.0696], ["C", 0.0, 0.6667, 0.0696], ["C", 0.0, 0.1667, 0.0696], ["Si", 0.1667, 0.5, 0.1116], ["Si", 0.3333, 0.8333, 0.1116], ["Si", 0.1667, 1.0, 0.1116], ["Si", 0.3333, 0.3333, 0.1116], ["Si", 0.5, 0.6667, 0.1116], ["Si", 0.5, 0.1667, 0.1116], ["Si", 0.6667, 0.5, 0.1116], ["Si", 0.8333, 0.8333, 0.1116], ["Si", 0.6667, 1.0, 0.1116], ["Si", 0.8333, 0.3333, 0.1116], ["Si", 0.0, 0.6667, 0.1116], ["Si", 0.0, 0.1667, 0.1116], ["C", 0.1667, 0.6667, 0.1256], ["C", 0.3333, 0.0, 0.1256], ["C", 0.1667, 0.1667, 0.1256], ["C", 0.3333, 0.5, 0.1256], ["C", 0.5, 0.8333, 0.1256], ["C", 0.5, 0.3333, 0.1256], ["C", 0.6667, 0.6667, 0.1256], ["C", 0.8333, 0.0, 0.1256], ["C", 0.6667, 0.1667, 0.1256], ["C", 0.8333, 0.5, 0.1256], ["C", 0.0, 0.8333, 0.1256], ["C", 0.0, 0.3333, 0.1256], ["Si", 0.1667, 0.6667, 0.1674], ["Si", 0.3333, 0.0, 0.1674], ["Si", 0.1667, 0.1667, 0.1674], ["Si", 0.3333, 0.5, 0.1674], ["Si", 0.5, 0.8333, 0.1674], ["Si", 0.5, 0.3333, 0.1674], ["Si", 0.6667, 0.6667, 0.1674], ["Si", 0.8333, 0.0, 0.1674], ["Si", 0.6667, 0.1667, 0.1674], ["Si", 0.8333, 0.5, 0.1674], ["Si", 0.0, 0.8333, 0.1674], ["Si", 0.0, 0.3333, 0.1674], ["C", 1.0, 0.5, 0.1812], ["C", 0.1667, 0.8333, 0.1812], ["C", 0.0, 0.0, 0.1812], ["C", 0.1667, 0.3333, 0.1812], ["C", 0.3333, 0.6667, 0.1812], ["C", 0.3333, 0.1667, 0.1812], ["C", 0.5, 0.5, 0.1812], ["C", 0.6667, 0.8333, 0.1812], ["C", 0.5, 1.0, 0.1812], ["C", 0.6667, 0.3333, 0.1812], ["C", 0.8333, 0.6667, 0.1812], ["C", 0.8333, 0.1667, 0.1812], ["Si", 1.0, 0.5, 0.2232], ["Si", 0.1667, 0.8333, 0.2232], ["Si", 0.0, 0.0, 0.2232], ["Si", 0.1667, 0.3333, 0.2232], ["Si", 0.3333, 0.6667, 0.2232], ["Si", 0.3333, 0.1667, 0.2232], ["Si", 0.5, 0.5, 0.2232], ["Si", 0.6667, 0.8333, 0.2232], ["Si", 0.5, 1.0, 0.2232], ["Si", 0.6667, 0.3333, 0.2232], ["Si", 0.8333, 0.6667, 0.2232], ["Si", 0.8333, 0.1667, 0.2232], ["C", 0.1667, 0.6667, 0.2372], ["C", 0.3333, 0.0, 0.2372], ["C", 0.1667, 0.1667, 0.2372], ["C", 0.3333, 0.5, 0.2372], ["C", 0.5, 0.8333, 0.2372], ["C", 0.5, 0.3333, 0.2372], ["C", 0.6667, 0.6667, 0.2372], ["C", 0.8333, 0.0, 0.2372], ["C", 0.6667, 0.1667, 0.2372], ["C", 0.8333, 0.5, 0.2372], ["C", 0.0, 0.8333, 0.2372], ["C", 0.0, 0.3333, 0.2372], ["H", 0.1667, 0.6667, 0.2609], ["H", 0.3333, 0.0, 0.2609], ["H", 0.1667, 0.1667, 0.2609], ["H", 0.3333, 0.5, 0.2609], ["H", 0.5, 0.8333, 0.2609], ["H", 0.5, 0.3333, 0.2609], ["H", 0.6667, 0.6667, 0.2609], ["H", 0.8333, 0.0, 0.2609], ["H", 0.6667, 0.1667, 0.2609], ["H", 0.8333, 0.5, 0.2609], ["H", 0.0, 0.8333, 0.2609], ["H", 0.0, 0.3333, 0.2609], ["O", 0.2472, 0.8108, 0.8013], ["Al", 0.2538, 0.5072, 0.7827], ["Si", 0.0873, 0.5732, 0.8892], ["N", 0.3328, 0.1768, 0.9609], ["Al", 0.8331, 0.9793, 0.9396], ["Al", 0.9479, 0.687, 0.8629], ["Al", 0.393, 0.6813, 0.7202], ["N", 0.5521, 0.4558, 0.7427], ["N", 0.8131, 0.1102, 0.8515], ["Al", 0.1583, 0.6414, 0.6708], ["N", 0.9855, 0.4697, 0.9585], ["Al", 0.2996, 0.9981, 0.9436], ["N", 0.8675, 0.4767, 0.7491], ["O", 0.0754, 0.1557, 0.8071], ["N", 0.8112, 0.018, 0.6966], ["N", 0.663, 0.347, 0.6471], ["Al", 0.4159, 0.1542, 0.7788], ["Al", 0.7848, 0.7226, 0.8164], ["O", 0.8283, 0.6706, 0.9626], ["Al", 0.6487, 0.927, 0.8373], ["Al", 0.8112, 0.1368, 0.8919], ["Al", 0.3648, 0.5186, 0.9375], ["O", 0.3075, 0.6267, 0.9633], ["N", 0.5016, 0.499, 0.6451], ["Si", 0.5077, 0.4482, 0.7802], ["Al", 0.4433, 0.1088, 0.8418], ["Al", 0.0008, 0.3329, 0.6613], ["Al", 0.6617, 0.6268, 0.7181], ["N", 0.7019, 0.5004, 0.6935], ["N", 0.9982, 0.0031, 0.9622], ["N", 0.5048, 0.7521, 0.8564], ["N", 0.488, 0.0171, 0.957], ["Al", 0.122, 0.2886, 0.8891], ["Al", 0.1111, 0.4044, 0.7235], ["Al", 0.7904, 0.4366, 0.9259], ["N", 0.9391, 0.5827, 0.9009], ["N", 0.5223, 0.8787, 0.7101], ["O", 0.3231, 0.1486, 0.7448], ["N", 0.2997, 0.0876, 0.8126], ["Al", 0.8639, 0.5473, 0.6679], ["N", 0.5908, 0.3953, 0.9102], ["N", 0.3176, 0.369, 0.7845], ["Si", 0.3053, 0.8273, 0.7662], ["N", 0.1725, 0.3291, 0.6498], ["Al", 0.7958, 0.2578, 0.8332], ["O", 0.3688, 0.0084, 0.6967], ["O", 0.034, 0.0178, 0.7492], ["Al", 0.9932, 0.6559, 0.7323], ["Al", 0.6634, 0.1816, 0.6612], ["Al", 0.1728, 0.9837, 0.728], ["O", 0.1276, 0.1631, 0.8627], ["Si", 0.8971, 0.8511, 0.7573], ["Si", 0.1091, 0.5066, 0.8397], ["N", 0.505, 0.5071, 0.9622], ["Si", 0.8136, 0.1712, 0.7124], ["Al", 0.1809, 0.0269, 0.8782], ["Al", 0.9621, 0.0419, 0.8384], ["N", 0.83, 0.1751, 0.6454], ["Al", 0.6231, 0.4153, 0.833], ["N", 0.6532, 0.1892, 0.7053], ["Al", 0.1224, 0.8977, 0.812], ["O", 0.8254, 0.8173, 0.9207], ["N", 0.7628, 0.0829, 0.7457], ["N", 0.5556, 0.3327, 0.7948], ["O", 0.0183, 0.6461, 0.6933], ["Al", 0.9936, 0.8452, 0.9397], ["O", 0.2193, 0.6334, 0.9132], ["N", 0.154, 0.8145, 0.9602], ["N", 0.0765, 0.3836, 0.7652], ["Si", 0.3383, 0.9992, 0.6604], ["O", 0.3171, 0.1327, 0.6428], ["N", 0.7822, 0.5898, 0.8412], ["Al", 0.1201, 0.222, 0.7674], ["N", 0.1536, 0.991, 0.9178], ["N", 0.2718, 0.5679, 0.8219], ["O", 0.9617, 0.4232, 0.8191], ["N", 0.122, 0.9895, 0.6895], ["N", 0.9404, 0.8126, 0.7904], ["N", 0.9744, 0.1771, 0.9156], ["O", 0.1423, 0.311, 0.9643], ["N", 0.6721, 0.852, 0.6442], ["O", 0.4672, 0.9574, 0.8403], ["Al", 0.8353, 0.0044, 0.6578], ["N", 0.3705, 0.6953, 0.762], ["N", 0.1737, 0.8161, 0.7437], ["Al", 0.974, 0.2908, 0.9477], ["O", 0.5199, 0.654, 0.9179], ["O", 0.7596, 0.2253, 0.7945], ["N", 0.6401, 0.2629, 0.8494], ["N", 0.8011, 0.1328, 0.9626], ["N", 0.1832, 0.8445, 0.6474], ["N", 0.4286, 0.4004, 0.8472], ["N", 0.7263, 0.2342, 0.9135], ["Al", 0.3548, 0.4785, 0.6728], ["Si", 0.5025, 0.0271, 0.7182], ["Al", 0.371, 0.3158, 0.7261], ["N", 0.0061, 0.5012, 0.647], ["N", 0.2844, 0.3474, 0.9133], ["Al", 0.9129, 0.3864, 0.7777], ["N", 0.5756, 0.617, 0.8001], ["O", 0.6838, 0.8291, 0.9648], ["O", 0.6666, 0.3534, 0.9634], ["Al", 0.2714, 0.251, 0.821], ["N", 0.4643, 0.0121, 0.7587], ["Si", 0.031, 0.8707, 0.6608], ["Al", 0.4191, 0.3431, 0.8866], ["N", 0.3861, 0.3146, 0.6862], ["O", 0.3473, 0.6849, 0.647], ["N", 0.9553, 0.3191, 0.7003], ["Si", 0.5583, 0.409, 0.6678], ["Si", 0.702, 0.927, 0.7247], ["Si", 0.6509, 0.0851, 0.9386], ["N", 0.8866, 0.7074, 0.6472], ["Al", 0.6495, 0.0653, 0.776], ["Al", 0.1612, 0.1597, 0.9396], ["Al", 0.1539, 0.6452, 0.9481], ["Al", 0.5643, 0.754, 0.7772], ["Al", 0.5041, 0.3434, 0.9472], ["O", 0.7906, 0.8792, 0.8321], ["N", 0.0531, 0.8891, 0.851], ["O", 0.8806, 0.7392, 0.7298], ["Al", 0.5888, 0.2435, 0.8888], ["N", 0.4961, 0.021, 0.646], ["N", 0.1358, 0.6696, 0.8556], ["N", 0.072, 0.4157, 0.8729], ["O", 0.1967, 0.2964, 0.7289], ["N", 0.0068, 0.0084, 0.6437], ["Al", 0.1933, 0.1679, 0.6673], ["N", 0.7066, 0.8008, 0.7477], ["Al", 0.7005, 0.3997, 0.7277], ["N", 0.3869, 0.1448, 0.879], ["N", 0.671, 0.9692, 0.9134], ["N", 0.5134, 0.6382, 0.6975], ["Al", 0.6713, 0.6789, 0.9429], ["Al", 0.4506, 0.5777, 0.8357], ["Al", 0.559, 0.7956, 0.8946], ["O", 0.6094, 0.9125, 0.7977], ["Al", 0.3288, 0.7701, 0.8366], ["Al", 0.5288, 0.7794, 0.67], ["N", 0.2326, 0.5594, 0.6985]]}, "definitions": "The barrier for holes is the channel's valence edge less the insulator's, and that for electrons is the insulator's conduction edge less the channel's. By our own rule, the glass's valence edge passes over one filled level for every 20 anions, which in oxides usually puts it 0.2 to 0.7 eV under the highest, and with nitrogen can put it further. Its conduction edge passes over up to as many empty levels that are spread over fewer than ten atoms.", "run_times": ["r²SCAN and HSE06 on the channel's crystal (8 atoms): 8 s on 16 vCPUs (Intel Xeon).", "melt, quench and vibrations of the glass with PET-MAD, 6 runs (131 atoms): 1,709 to 1,812 s each on 4 vCPUs (Intel Xeon).", "r²SCAN relaxation of the glass in the DFT code, 6 runs (131 atoms): 104 to 210 s each on 16 vCPUs (AMD EPYC, Intel Xeon).", "levels of the glass in the DFT code, once with HSE06 and twice with dielectric-dependent PBE0, 6 runs (131 atoms): 132 to 283 s each on 16 vCPUs (AMD EPYC).", "melt and quench of the insulator on the channel with PET-MAD, 10 runs (308 atoms): 1,050 to 4,921 s each on 16 vCPUs (AMD EPYC, Intel Xeon).", "r²SCAN relaxation of the stack in the DFT code, 10 runs (404 atoms): 134 to 427 s each on 16 vCPUs (AMD EPYC, Intel Xeon)."]}